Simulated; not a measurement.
{"series": "Pt through sheets with O in place of one chalcogen of the upper face", "what_changes": "the sheet", "about": "These values are gathered from the members' own records, and the series may have further members that aren't given here. A pair of members is compared in the methods that have both. The methods disagree on it if two put it in opposite orders, each by more than any stated margin, and it's otherwise too close to tell if one is within that margin. Signs are counted likewise. A percentage is null where the mean size is within the margin. Agreement between methods doesn't show that they're right.", "quantities": [{"quantity": "the barrier for one neutral atom to pass through, from where it lands on the upper face (0 where it falls into the opening; a low one can hide a deep trap, as it leaves out the energy to get away), in eV", "methods_and_checks": ["Plane-wave PAW DFT in our DFT code, on a neutral, free-standing sheet. r²SCAN+rVV10 (in TaS₂ and NbS₂, rev-vdW-DF2) relaxed the minima and paths, which the learned potential PET-MAD-S 1.6 proposed, and the other functionals are single points at its structures. The barriers are unchecked, as we found no measured one for a metal's passage through a known opening. Against related measurements, mostly on supported sheets or bulk crystals, r²SCAN+rVV10 missed two of our marks. Taking a top under the free atom's energy plus 0.3 eV as passable, it gave 4 of 5 reported outcomes (3 of them inferred with DFT's help), but not the only one that was blocked, Au at bilayer silica. For K on graphene it gave a binding 46% (0.46 eV) stronger, and a height just over 7% lower, than those on graphite, against marks of 25% and 7%. It met our marks on 6 bond lengths in graphene's holes (1.2% off on average; 4 are EXAFS fits of N-doped carbon powders) and on adatoms' sites and magnetism (5 of 6 right, but not Co's site). The search can miss a lower path or minimum. A second one, with other random starts and twice the effort, moved 5 of 58 random cases' barriers by over 0.1 eV: one down by 0.4 eV (53%), and four up by 8 to 14%. Another learned potential led DFT to a barrier over 0.1 eV lower in 2 of 27 (by 4 to 5%), and to such a deeper minimum in 1 of 28 (by 7% of its binding). Cells about twice as large moved 10 barriers by 0.05 eV on average (1.5% of their mean, but 45% of the smallest), and their binding energies by up to 7%, though the cases that depend most on the k-mesh weren't among them. In 4 cases VASP, on the same structures, differed by up to 0.02 eV in the barrier (at most 8%) and up to 0.13 eV in the binding energy (29% of that one)."], "members": [{"member": "monolayer 1H-MoSe₂", "r²SCAN+rVV10": 1.98, "HSE06+rVV10": 1.67, "rev-vdW-DF2": 2.07, "RPBE": 2.4}, {"member": "monolayer 1H-MoS₂", "r²SCAN+rVV10": 4.67, "HSE06+rVV10": 4.21, "rev-vdW-DF2": 4.71, "RPBE": 5.17}, {"member": "monolayer 1H-MoTe₂", "note": "A trap lies on the path, out of which the atom has to climb about 1.2 eV in r²SCAN+rVV10, more than the barrier from above. On the way from below the atom meets a trap, out of which it has to climb about 1.0 eV in r²SCAN+rVV10, more than the barrier from that side.", "r²SCAN+rVV10": 0.49, "HSE06+rVV10": 0.55, "rev-vdW-DF2": 0.45, "RPBE": 0.19}, {"member": "monolayer 1H-TaS₂", "rev-vdW-DF2": 2.04, "r²SCAN+rVV10": 2.11, "RPBE": 2.07}, {"member": "monolayer 1H-WSe₂", "r²SCAN+rVV10": 2.24, "HSE06+rVV10": 2.16, "rev-vdW-DF2": 2.39, "RPBE": 2.82}], "agreement": {"margin": 0.1, "all methods": {"on_each_member's_sign": {"agree": 5, "disagree": 0}, "on_each_pair's_order": {"agree": 9, "disagree": 1}}, "rev-vdW-DF2 against r²SCAN+rVV10": {"on_each_member's_sign": {"agree": 5, "disagree": 0}, "on_each_pair's_order": {"agree": 9, "disagree": 0, "too_close_to_tell": 1}, "mean_difference": 0.034, "mean_absolute_difference_as_percent_of_the_mean_size": 3.4, "mean_absolute_difference_in_changes_between_members_as_percent_of_their_mean_size": 6.6}, "RPBE against r²SCAN+rVV10": {"on_each_member's_sign": {"agree": 5, "disagree": 0}, "on_each_pair's_order": {"agree": 9, "disagree": 1}, "mean_difference": 0.232, "mean_absolute_difference_as_percent_of_the_mean_size": 16.0, "mean_absolute_difference_in_changes_between_members_as_percent_of_their_mean_size": 26.7}, "HSE06+rVV10 against r²SCAN+rVV10": {"on_each_member's_sign": {"agree": 4, "disagree": 0}, "on_each_pair's_order": {"agree": 6, "disagree": 0}, "mean_difference": -0.198, "mean_absolute_difference_as_percent_of_the_mean_size": 9.7, "mean_absolute_difference_in_changes_between_members_as_percent_of_their_mean_size": 14.0}}}, {"quantity": "the atom's binding energy in the deepest minimum that was found at the opening with the sheet's atoms in their places, from the free atom (positive where it binds), in eV", "methods_and_checks": ["Plane-wave PAW DFT in our DFT code, on a neutral, free-standing sheet. r²SCAN+rVV10 (in TaS₂ and NbS₂, rev-vdW-DF2) relaxed the minima and paths, which the learned potential PET-MAD-S 1.6 proposed, and the other functionals are single points at its structures. The barriers are unchecked, as we found no measured one for a metal's passage through a known opening. Against related measurements, mostly on supported sheets or bulk crystals, r²SCAN+rVV10 missed two of our marks. Taking a top under the free atom's energy plus 0.3 eV as passable, it gave 4 of 5 reported outcomes (3 of them inferred with DFT's help), but not the only one that was blocked, Au at bilayer silica. For K on graphene it gave a binding 46% (0.46 eV) stronger, and a height just over 7% lower, than those on graphite, against marks of 25% and 7%. It met our marks on 6 bond lengths in graphene's holes (1.2% off on average; 4 are EXAFS fits of N-doped carbon powders) and on adatoms' sites and magnetism (5 of 6 right, but not Co's site). The search can miss a lower path or minimum. A second one, with other random starts and twice the effort, moved 5 of 58 random cases' barriers by over 0.1 eV: one down by 0.4 eV (53%), and four up by 8 to 14%. Another learned potential led DFT to a barrier over 0.1 eV lower in 2 of 27 (by 4 to 5%), and to such a deeper minimum in 1 of 28 (by 7% of its binding). Cells about twice as large moved 10 barriers by 0.05 eV on average (1.5% of their mean, but 45% of the smallest), and their binding energies by up to 7%, though the cases that depend most on the k-mesh weren't among them. In 4 cases VASP, on the same structures, differed by up to 0.02 eV in the barrier (at most 8%) and up to 0.13 eV in the binding energy (29% of that one)."], "members": [{"member": "monolayer 1H-MoSe₂", "r²SCAN+rVV10": 3.0, "HSE06+rVV10": 2.83, "rev-vdW-DF2": 2.97, "RPBE": 2.08}, {"member": "monolayer 1H-MoS₂", "r²SCAN+rVV10": 3.12, "HSE06+rVV10": 2.87, "rev-vdW-DF2": 3.09, "RPBE": 2.16}, {"member": "monolayer 1H-MoTe₂", "r²SCAN+rVV10": 3.96, "HSE06+rVV10": 4.12, "rev-vdW-DF2": 3.78, "RPBE": 2.55}, {"member": "monolayer 1H-TaS₂", "rev-vdW-DF2": 4.63, "r²SCAN+rVV10": 4.66, "RPBE": 3.51}, {"member": "monolayer 1H-WSe₂", "r²SCAN+rVV10": 2.7, "HSE06+rVV10": 2.57, "rev-vdW-DF2": 2.68, "RPBE": 1.77}], "agreement": {"margin": 0.1, "all methods": {"on_each_member's_sign": {"agree": 5, "disagree": 0}, "on_each_pair's_order": {"agree": 9, "disagree": 0, "too_close_to_tell": 1}}, "rev-vdW-DF2 against r²SCAN+rVV10": {"on_each_member's_sign": {"agree": 5, "disagree": 0}, "on_each_pair's_order": {"agree": 10, "disagree": 0}, "mean_difference": -0.058, "mean_absolute_difference_as_percent_of_the_mean_size": 1.7, "mean_absolute_difference_in_changes_between_members_as_percent_of_their_mean_size": 6.6}, "RPBE against r²SCAN+rVV10": {"on_each_member's_sign": {"agree": 5, "disagree": 0}, "on_each_pair's_order": {"agree": 9, "disagree": 0, "too_close_to_tell": 1}, "mean_difference": -1.07, "mean_absolute_difference_as_percent_of_the_mean_size": 30.8, "mean_absolute_difference_in_changes_between_members_as_percent_of_their_mean_size": 24.6}, "HSE06+rVV10 against r²SCAN+rVV10": {"on_each_member's_sign": {"agree": 4, "disagree": 0}, "on_each_pair's_order": {"agree": 5, "disagree": 0, "too_close_to_tell": 1}, "mean_difference": -0.0975, "mean_absolute_difference_as_percent_of_the_mean_size": 5.6, "mean_absolute_difference_in_changes_between_members_as_percent_of_their_mean_size": 32.6}}}]}